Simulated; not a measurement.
{"formula": "AgHg2AlSe4", "space_group": "I-42m", "property": "effective masses", "method": {"name": "r²SCAN+rVV10 without spin–orbit coupling or phonons, as the bare bands' conductivity masses, averaged over each edge's carriers at 300 K", "program": "The DFT code and BoltzTraP2 26.3.1"}, "notes": ["A carrier's mass is the harmonic mean over directions.", "The distance to the next band is the least at one k-point, among the states within 0.1 eV of the edge.", "A density-of-states mass gives the effective density of states at 300 K, and can lie under the conductivity mass where a band isn't parabolic.", "Spin–orbit coupling on its heavy atoms can change the masses markedly.", "The remaining notes are on the crystal's structure and ground state.", "The ground state's two gaps alone don't show whether spin–orbit coupling has inverted the bands.", "r²SCAN+rVV10 puts Cu's and Ag's filled d levels too high, so such a compound's gap is typically 0.6 to 1.1 eV too narrow, and can close."], "caution": "Some of these results are doubtful; see the notes after them.", "values": {"electron_mass_mₑ": 0.072, "electron_masses_by_direction_mₑ": {"in the ab plane": 0.071, "along c": 0.073}, "electron_density_of_states_mass_mₑ": 0.064, "effective_density_of_conduction_states_at_300_K_per_cm3": 4.1e+17, "conduction_bottom_at": "Γ", "distance_to_the_next_conduction_band_eV": 2.81, "hole_mass_mₑ": 1.1, "hole_masses_by_direction_mₑ": {"in the ab plane": 1.1, "along c": 1.1}, "hole_density_of_states_mass_mₑ": 3.8, "effective_density_of_valence_states_at_300_K_per_cm3": 1.8e+20, "valence_top_at": "Γ", "distance_to_the_next_valence_band_eV": 0.0}, "structure": {"cell": {"a": 6.064, "c": 11.554}, "sites": [["Ag", "2a", 0, 0, 0], ["Hg", "4d", 0, 0.5, 0.25], ["Al", "2b", 0, 0, 0.5], ["Se", "8i", 0.233, 0.233, 0.3857]], "relaxed_in": "r²SCAN+rVV10", "starting_structure": "a calculated one from the Alexandria database"}, "ground_state": {"method": "r²SCAN+rVV10", "program": "dft", "energy_above_hull_meV_per_atom": 17, "magnetic_order": "none"}, "notes_on_the_results": {"notes": ["The gap of these bands, 0.43 eV, is well under HSE06's with spin–orbit coupling, 0.90, so a light band's mass is probably too light."], "on_the_method": {"known_error": "These bands' gap is far from HSE06's, which our tests don't cover, and a light band's mass can then be off by a factor of two or more."}}, "run_times": {"this_property": ["r²SCAN+rVV10 single point with band energies, 2 runs (8 atoms, 5×5×5 k-mesh): 13 s (bands at 1 k-point) and 38 s (bands at 30 k-points) on 4 vCPUs (AMD EPYC).", "r²SCAN+rVV10 single point with band energies, 5 runs (8 atoms, 5×5×5 k-mesh): from 12 s (bands at 161 k-points) to 28 s (bands at 320 k-points) on 16 vCPUs, summing to 91 s.", "BoltzTraP2, band interpolation and Boltzmann transport (8 atoms, 4 bands, 673 irreducible k-points): 16 s on 4 vCPUs (AMD EPYC).", "Together these used 29 vCPU-minutes."]}}